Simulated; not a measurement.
{"formula": "BaFeSn2F8", "space_group": "P-1", "property": "phonon spectrum", "method": {"name": "harmonic phonons by finite displacements in r²SCAN+U", "program": "The DFT code for the forces and phonopy 4.13 for the interpolation, with our own scripts for the force constants and sums", "known_error": "In our tests of r²SCAN on magnetic insulators, mostly with a U, the highest optical frequency at Γ, without any longitudinal shift, was typically 1% from the measured one and at worst 35% (17 crystals), and the entropy, which lacks the spins' part, up to 22% too low (4)."}, "notes": ["The force constants are from frozen waves at 8 distinct wavevectors, on a superlattice that is at least 9 Å across.", "The LO–TO splitting is from Born charges and ε∞ found by perturbation theory with PBEsol+U, on the crystal as relaxed in PBEsol+U, with a U of 3.5 eV on Fe, so the longitudinal modes and the highest frequency are less sure than the rest.", "The optical frequencies at Γ are without the shift of the longitudinal modes.", "The sums over the modes are given whether or not the crystal survives to each temperature, and leave out anharmonicity, thermal expansion and the spins' part.", "An instability between the calculated wavevectors could be missed, as could a weak one to a uniform strain.", "The Debye temperature is that of a Debye spectrum with the same mean frequency, and can lie far from the usual one, which rests on the sound waves.", "The dispersion's lines are in the reciprocal axes of the conventional cell, and run from Γ up to the wave that doubles the primitive cell. A point with * is interpolated, which is least sure for the lowest branches, and can make a real mode imaginary. At ζ = 0 the longitudinal modes have their shift for that direction. On a superlattice under 10 Å across, a low mode with * can be off by half or more, as one was in our test of HfVGe. Here the interpolation may well make the lowest modes too soft.", "Wavevectors q are in the reciprocal axes of the conventional cell.", "The values leave out spin–orbit coupling.", "The remaining notes are on the crystal's structure and ground state.", "In our tests on five chlorides and bromides, the gap in r²SCAN with a U was up to 1.5 eV too narrow. We have tested no fluoride, whose gap may be several eV too narrow.", "r²SCAN+U can choose the wrong magnetic order, or give one to a crystal that really has none."], "caution": "Some of these results are doubtful; see the notes after them.", "values": {"has_imaginary_modes": false, "highest_frequency_cm-1": 521, "optical_frequencies_at_gamma_cm-1": [59, 62, 72, 77, 88, 89, 96, 115, 118, 139, 140, 142, 154, 158, 163, 167, 184, 189, 195, 209, 217, 241, 245, 252, 253, 295, 322, 324, 363, 383, 409, 465, 468], "highest_longitudinal_frequency_at_gamma_cm-1": 521, "frequencies_at_zone_boundary_cm-1": {"q = (1/2, 1/2, 1/2)": [32, 53, 58, 76, 84, 86, 98, 103, 106, 113, 118, 129, 130, 134, 135, 141, 158, 166, 166, 188, 189, 208, 212, 226, 233, 237, 252, 266, 287, 328, 351, 365, 415, 416, 459, 464], "q = (1/2, 1/2, 0)": [34, 50, 60, 67, 74, 81, 96, 99, 112, 115, 118, 122, 136, 136, 136, 146, 146, 159, 162, 186, 187, 199, 209, 233, 239, 250, 254, 266, 302, 322, 342, 359, 406, 420, 459, 467], "q = (0, 0, 1/2)": [36, 39, 42, 49, 57, 76, 83, 86, 91, 99, 123, 133, 141, 142, 150, 156, 158, 163, 173, 184, 189, 204, 209, 210, 233, 245, 255, 276, 286, 330, 363, 378, 392, 409, 465, 511], "q = (1/2, 0, 1/2)": [42, 66, 68, 75, 78, 81, 96, 97, 106, 113, 122, 128, 136, 139, 146, 159, 161, 165, 184, 185, 192, 196, 201, 213, 232, 239, 259, 274, 317, 326, 351, 380, 405, 412, 465, 475], "q = (1/2, 0, 0)": [45, 55, 62, 71, 80, 82, 91, 102, 103, 113, 113, 123, 136, 140, 145, 149, 159, 163, 185, 189, 192, 197, 204, 217, 237, 252, 265, 267, 319, 330, 333, 374, 395, 427, 454, 480], "q = (0, 1/2, 0)": [47, 57, 62, 66, 70, 80, 84, 86, 89, 102, 106, 118, 121, 135, 144, 159, 159, 160, 172, 190, 202, 213, 225, 226, 239, 251, 270, 271, 326, 330, 353, 359, 395, 398, 452, 491], "q = (0, 1/2, 1/2)": [53, 56, 61, 69, 74, 75, 88, 91, 94, 108, 110, 124, 131, 141, 143, 151, 156, 157, 180, 183, 200, 218, 222, 225, 235, 251, 259, 263, 325, 330, 332, 383, 387, 426, 453, 481]}, "dispersion_cm-1": {"(ζ, 0, 0)": {"ζ = 0": [0, 0, 0, 59, 66, 72, 77, 88, 95, 96, 116, 118, 139, 141, 146, 154, 159, 163, 177, 188, 189, 208, 217, 232, 241, 251, 253, 261, 295, 324, 353, 363, 383, 454, 465, 480], "ζ = 1/4*": [29, 44, 45, 67, 68, 75, 88, 96, 100, 105, 111, 119, 134, 141, 144, 152, 159, 171, 179, 185, 191, 204, 214, 223, 238, 248, 262, 265, 303, 327, 344, 375, 380, 449, 454, 481], "ζ = 1/2": [45, 55, 62, 71, 80, 82, 91, 102, 103, 113, 113, 123, 136, 140, 145, 149, 159, 163, 185, 189, 192, 197, 204, 217, 237, 252, 265, 267, 319, 330, 333, 374, 395, 427, 454, 480]}, "(0, ζ, 0)": {"ζ = 0": [0, 0, 0, 59, 67, 72, 77, 88, 90, 96, 118, 120, 139, 140, 142, 154, 162, 163, 184, 189, 194, 208, 217, 226, 241, 246, 253, 288, 295, 325, 355, 363, 383, 417, 465, 501], "ζ = 1/4*": [32, 40, 50, 65, 72, 74, 80, 84, 89, 92, 112, 120, 126, 141, 145, 156, 159, 170, 178, 188, 194, 212, 219, 231, 239, 244, 263, 279, 305, 331, 354, 366, 378, 415, 458, 496], "ζ = 1/2": [47, 57, 62, 66, 70, 80, 84, 86, 89, 102, 106, 118, 121, 135, 144, 159, 159, 160, 172, 190, 202, 213, 225, 226, 239, 251, 270, 271, 326, 330, 353, 359, 395, 398, 452, 491]}, "(0, 0, ζ)": {"ζ = 0": [0, 0, 0, 59, 62, 72, 77, 89, 96, 99, 118, 125, 139, 142, 153, 154, 163, 165, 173, 184, 189, 204, 209, 217, 241, 246, 253, 274, 295, 322, 363, 383, 388, 410, 465, 506], "ζ = 1/4*": [20, 22, 44, 53, 59, 69, 76, 87, 98, 101, 119, 131, 137, 142, 153, 154, 160, 164, 175, 182, 192, 202, 208, 214, 237, 246, 254, 275, 290, 327, 363, 380, 390, 410, 465, 509], "ζ = 1/2": [36, 39, 42, 49, 57, 76, 83, 86, 91, 99, 123, 133, 141, 142, 150, 156, 158, 163, 173, 184, 189, 204, 209, 210, 233, 245, 255, 276, 286, 330, 363, 378, 392, 409, 465, 511]}}, "density_of_states": {"bin_width_cm-1": 40, "percent_of_modes": [2, 13, 15, 17, 11, 10, 9, 3, 6, 5, 3, 4, 2]}, "mean_frequency_cm-1": 200, "mean_frequency_by_element_cm-1": {"Ba": 88, "Fe": 196, "Sn": 132, "F": 231}, "debye_temperature_of_the_mean_frequency_K": 383, "widest_gap_cm-1": 0, "zero_point_energy_meV_per_atom": 37.2, "vibrational_free_energy_meV_per_atom": {"50 K": 36, "100 K": 33, "200 K": 14, "298 K": -14, "600 K": -143, "1000 K": -372}, "vibrational_entropy_J_per_K_mol_atoms": {"50 K": 3.9, "100 K": 11.2, "200 K": 23.4, "298 K": 32.0, "600 K": 48.6, "1000 K": 61.1}, "isochoric_heat_capacity_J_per_K_mol_atoms": {"50 K": 7.0, "100 K": 14.2, "200 K": 20.5, "298 K": 22.6, "600 K": 24.3, "1000 K": 24.7}, "isochoric_specific_heat_at_298_K_J_per_g_K": 0.466, "mean_on_site_force_constant_N_per_m": {"Ba": 84, "Fe": 165, "Sn": 183, "F": 75}, "rms_displacement_along_one_axis_at_298_K_Å": null, "rms_displacement_along_one_axis_at_0_K_Å": null, "rms_displacement_by_axis_at_298_K_Å": null}, "structure": {"cell": {"a": 4.797, "b": 5.232, "c": 7.884, "alpha": 90.58, "beta": 98.59, "gamma": 89.96}, "sites": [["Ba", "1a", 0, 0, 0], ["Fe", "1b", 0, 0, 0.5], ["Sn", "2i", 0.4357, 0.5241, 0.2642], ["F", "2i", 0.1882, 0.2357, 0.7153], ["F", "2i", 0.186, 0.1522, 0.3196], ["F", "2i", 0.3034, 0.6743, 0.5466], ["F", "2i", 0.435, 0.7513, 0.9097]], "relaxed_in": "r²SCAN+U (U = 2.5 eV on Fe)", "starting_structure": "a calculated one from the Alexandria database"}, "ground_state": {"method": "r²SCAN+U", "program": "dft", "energy_above_hull_meV_per_atom": 80, "magnetic_order": "ferromagnetic", "kind_of_order_is_decided_in_this_method": false}, "notes_on_the_results": {"notes": ["No mode is imaginary at the wavevectors that were calculated. Between them the interpolation dips to 11i cm⁻¹ in a few modes, which is probably its own error. Calculated directly at q = (1/6, 1/6, 1/6), where it gave 11i, the lowest mode is 22 cm⁻¹.", "The zone's boundary is listed only where a wave doubles the cell. The softest mode there has 52% of its kinetic energy on Ba, 26% on Sn and 22% on F.", "The spectrum has no gap wider than 6 cm⁻¹.", "The displacements are unsettled and may be far off, and the sums at 50 to 200 K are less sure than the rest, since they rest on the longest waves, which the interpolation makes too soft.", "The forces are those of its calculated ferromagnetic order at 0 K.", "The remaining notes are on the crystal's structure and ground state.", "The magnetic order is undecided, since the lowest states are too close to rank with confidence.", "The gap depends on the order: in r²SCAN+U and on the same k-points, another state, with opposed spins and no net moment, has a gap that is 0.07 eV wider."]}, "run_times": {"this_property": ["r²SCAN+U single point, 197 runs (spin-polarised): from 17 s (12 atoms, 96 k-points) to 3.1 min (72 atoms, 18 k-points) on 16 vCPUs (AMD EPYC), summing to 2.5 h.", "PBEsol+U single point, 4 runs (12 atoms, spin-polarised): from 8 s (24 k-points, light settings) to 18 s (48 k-points) on 4 vCPUs (AMD EPYC), summing to 51 s.", "PBEsol+U single point (12 atoms, 192 k-points, spin-polarised): 15 s on 16 vCPUs (AMD EPYC).", "PBEsol+U search for the lowest filling of the orbitals, 2 runs (12 atoms, 12 k-points, spin-polarised, light settings): 8 s each on 4 vCPUs (AMD EPYC).", "PBEsol+U relaxation (12 atoms, 48 k-points, spin-polarised, 8 steps): 25 s on 16 vCPUs (AMD EPYC).", "PBEsol+U single point with band energies, 3 runs (12 atoms, 192 k-points, spin-polarised): from 17 s (bands at 15 k-points) to 30 s (bands at 187 k-points) on 16 vCPUs (AMD EPYC), summing to 67 s.", "PBEsol+U DFPT permittivity and Born charges with their ground state (12 atoms, 80 k-points, further k-points of its own for the field's response, spin-polarised): 1.7 min on 16 vCPUs (AMD EPYC).", "phonopy, phonon spectrum and thermal properties from given force constants (12 atoms): 6 s on 4 vCPUs (AMD EPYC).", "phonopy, phonon density of states from given force constants (12 atoms): 4 s on 4 vCPUs (AMD EPYC).", "phonopy, phonon dispersion from given force constants (12 atoms): 2 s on 4 vCPUs (AMD EPYC).", "Together these used 41 vCPU-hours."]}}